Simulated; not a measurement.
{"formula": "Bi3TeS2", "space_group": "P-3m1", "property": "surface energy and work function", "of": {"face": "(0 0 0 1)", "termination": "S, with Bi at 1.31 Å beneath it as cut"}, "method": {"name": "r²SCAN+rVV10 on a slab", "program": "dft", "known_error": "In our r²SCAN tests, work functions were 0.2 eV too low on average and up to 0.7 (37 faces of 16 crystals), and five elements' mean surface energies within 21% of measurement; compounds' are untested."}, "notes": ["The surface stress is rough: in our test on one face of a metal, it went from 0.8 to 1.9 N/m with the mesh and the thickness.", "Layers, chains or molecules can stay where the learned potential left them, with forces under the limit, so the outer atoms' moves are unsure.", "The cut breaks no bond between nearest neighbours.", "The slab is bare and stoichiometric. A learned potential (PET-OMat) chose its cut and starting positions, from which r²SCAN+rVV10 relaxed it. A reconstruction may have been missed, and no other thickness was tried.", "The values leave out spin–orbit coupling.", "The remaining notes are on the crystal's structure and ground state.", "The ground state's two gaps alone don't show whether spin–orbit coupling has inverted the bands."], "caution": "The crystal's structure or ground state is in some doubt; see the notes after the results.", "values": {"surface_energy_J_per_m2": 0.15, "cleavage_energy_meV_per_A2": 18.2, "work_function_eV": 5.24, "tensile_surface_stress_averaged_over_directions_N_per_m": 0.2, "outer_atoms_move_out_from_slab_middle_A": {"S": 0.0}}, "structure": {"cell": {"a": 4.193, "c": 23.684}, "sites": [["Bi", "2c", 0, 0, 0.1115], ["Bi", "2d", "1/3", "2/3", 0.2606], ["Bi", "2d", "1/3", "2/3", 0.5372], ["Te", "2c", 0, 0, 0.3375], ["S", "2d", "1/3", "2/3", 0.0561], ["S", "2d", "1/3", "2/3", 0.8127]], "relaxed_in": "r²SCAN+rVV10", "starting_structure": "a calculated one, made by putting other elements into a structure from the Materials Project or the Crystallography Open Database and relaxing it with the learned potential PET-OMat", "slab": {"atoms": 12, "thickness_A": 23.7, "surface_cell": {"a": 4.19, "b": 4.19, "gamma": 120.0}}}, "ground_state": {"method": "r²SCAN+rVV10", "program": "dft", "energy_above_hull_meV_per_atom": 36, "magnetic_order": "none"}, "notes_on_the_results": {"notes": ["The remaining notes are on the crystal's structure and ground state.", "The ground state's bands, in r²SCAN+rVV10, touch or overlap only slightly, and that functional can close a real gap."]}, "run_times": {"this_property": ["The learned potential PET-OMat, first guess at the structure, which DFT may not use (12 atoms): 10 s on 4 vCPUs (Intel Xeon).", "The learned potential PET-OMat, screening and relaxations of candidate slabs (at most 112 atoms, 14 faces): 6.8 min on 16 vCPUs (AMD EPYC).", "r²SCAN+rVV10 relaxation in a fixed cell (12 atoms, 81 k-points, cell with vacuum, 2 steps): 7 s on 16 vCPUs (AMD EPYC).", "r²SCAN+rVV10 single point, 2 runs (12 atoms): 7 s (169 k-points, cell with vacuum) and 9 s (507 k-points) on 16 vCPUs (AMD EPYC).", "Together these used 1.9 vCPU-hours."]}}